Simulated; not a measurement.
{"formula": "Ni8Sn", "space_group": "I4/mmm", "property": "Mössbauer parameters", "of": {"nucleus": "119Sn"}, "method": {"name": "r²SCAN", "program": "dft", "known_error": "In our tests its isomer shifts missed 27 measured ones by 0.12 mm/s on average, and its splittings were typically a quarter off, and too large for tin(II)."}, "notes": ["The parameters are for atoms at rest. Velocities are for the γ ray of 23.87 keV. The splitting has the sign of eQVzz, for the excited level's tabulated quadrupole moment Q of −132 mb (Stone, IAEA, INDC(NDS)-0833, 2021).", "The hyperfine field rests on the calculated magnetic order, leaves out its orbital and dipolar parts, and isn't given as a value. At Sb in Pd₂MnSb it was 15% too large (Phys. Rev. C 13, OSTI 7362589).", "The isomer shift is against CaSnO₃ or SnO₂, from the density at the nucleus by a straight line that is fitted to the measured shifts of 27 sites. How well it ranks similar crystals hasn't been tested.", "Spin–orbit coupling is left out, which can move the gradients at and beside Sn. In our tests it moved some heavy elements' by next to nothing, and Bi's in Bi₂Se₃ by over half.", "The gradients are those of the magnetic state, whose order, uneven filling of the orbitals or slight distortion can give a site a gradient or an asymmetry that the structure's symmetry forbids.", "The remaining notes are on the crystal's structure and ground state.", "r²SCAN can give a metal moments that are too large, or that the real one lacks, and can choose the wrong order."], "values": {"sites": {"Sn": {"isomer_shift_mm_per_s": 1.31, "quadrupole_splitting_mm_per_s": -0.06, "Vzz_1e21_V_per_m2": 0.7, "asymmetry": 0, "Vzz_axis": "along c", "contact_hyperfine_field_T": null}}}, "structure": {"cell": {"a": 7.576, "c": 3.593}, "sites": [["Ni", "8h", 0.3264, 0.3264, 0], ["Ni", "8i", 0.3412, 0, 0], ["Sn", "2a", 0, 0, 0]], "relaxed_in": "r²SCAN", "starting_structure": "a calculated one from the Alexandria database"}, "ground_state": {"method": "r²SCAN", "program": "dft", "energy_above_hull_meV_per_atom": 54, "magnetic_order": "ferromagnetic"}, "notes_on_the_results": {"notes": ["At Sn the calculation gives a contact hyperfine field of +15.9 T, counted as positive along the crystal's net spin moment.", "By Löwdin's projections, Sn's valence shell holds 1.43 s and 3.21 p electrons, of which the p orbital along the axis of Vzz holds 1.04 electrons, and the two across it 1.08 each on average. These counts move charge from anions to cations, so they compare only between sites with like neighbours, and to about 0.03 electron. In our tests an imbalance of under 0.2 electron followed the gradient poorly. In a few test crystals an s electron was worth about +3.6 mm/s of shift, and a p electron −0.4."]}, "run_times": {"this_property": ["r²SCAN single point with electric field gradients, 2 runs (9 atoms, spin-polarised): 74 s (2,187 k-points) and 1.9 min (3,993 k-points) on 16 vCPUs (AMD EPYC).", "r²SCAN single point (9 atoms, 1,029 k-points, spin-polarised): 2.2 min on 4 vCPUs (AMD EPYC).", "Together these used 59 vCPU-minutes."]}}